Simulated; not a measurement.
{"formula": "Gd2BiO2", "space_group": "I4/mmm", "property": "a calculation that gave no result", "of": {"calculation": "a search for hops corrected by DFT", "settings": {"ion": "O", "by": "interstitial", "directions": 1}}, "method": {"name": "a search for hops corrected by DFT, for the crystal as relaxed in r²SCAN", "program": "UPET 0.3.1, and the DFT code"}, "notes": ["The remaining notes are on the crystal's structure and ground state.", "Without a U, r²SCAN can turn an insulating oxide or halide with moments into a metal.", "r²SCAN can choose the wrong magnetic order in a metal."], "structure": {"cell": {"a": 3.908, "c": 13.643}, "sites": [["Gd", "4e", 0, 0, 0.3335], ["Bi", "2a", 0, 0, 0], ["O", "4d", 0, 0.5, 0.25]], "relaxed_in": "r²SCAN", "starting_structure": "a calculated one from the Materials Project"}, "ground_state": {"method": "r²SCAN", "program": "dft", "energy_above_hull_meV_per_atom": 0, "magnetic_order": "antiferromagnetic"}, "notes_on_the_results": {"notes": ["No barrier is given for interstitial O, since one candidate hop's saddle wasn't reached or wasn't sought, and the learned potential's rough energy halfway along it leaves open that this hop gives a lower path. The search ran in the learned potential PET-OMat, in a supercell of 80 atoms that repeats every 11.1 Å, with the crystal's lattice held. The interstitial is neutral, since the crystal is a metal. In PET-OMat the perfect supercell is slightly unstable: relaxed from small random shifts, its atoms end up to 0.27 Å from their sites, and its energy falls by 2.4 meV per atom, or 0.19 eV in all. The hops are those of the distorted supercell, with one of each kind standing for the rest. As the potential relaxes it in this supercell, without DFT, the interstitial can rest in several forms. Form A is at (0.27, 0.50, 0.00), with 2 Gd at 2.30 Å and 2 Bi at 2.54 Å. Form B, which is 0.25 eV higher, is at (0.00, 0.50, 0.04), with 2 Gd at 2.38 to 2.44 Å and 2 Bi at 2.49 Å. In r²SCAN, form A is the lowest, and form B is 0.38 eV higher. Energies are counted from the interstitial's lowest form, and the potential's values, in the same supercell, are in brackets. Those, and the lengths of the hops, come from structures that the potential relaxed and DFT didn't. The interstitial's hops calculated in r²SCAN are one from form A to form A, of 1.29 Å along ⟨110⟩, with its saddle at 0.15 eV (0.28); one from form A to form B, of 1.15 Å in the ac plane, at 0.39 eV (0.27). The potential's own energies, on structures that it relaxed and DFT didn't, give 0.28 eV in this supercell. Taken as they stand, DFT's give a path in the ab plane at 0.39 eV. That figure fails a check, so it may be far off, and doesn't count as a value. In the supercell the potential has 0.28 eV for the saddle that limits its own easiest path, and on the same structures, with no atom moved, a second potential, MACE-MPA-0, has 0.11 eV."]}, "run_times": {"this_calculation": ["The learned potential PET-OMat, relaxations and nudged elastic bands for an interstitial's hops (81 atoms, at least 15 paths, minima and saddles relaxed again with 321 atoms): 99 min on 16 vCPUs (AMD EPYC).", "The learned potential PET-OMat, finite-difference Hessian to precondition DFT's steps, 4 runs (81 atoms): 42 to 70 s each on 4 vCPUs, summing to 3.4 min.", "r²SCAN single point, 11 runs (81 atoms, 36 k-points, spin-polarised): 6.3 to 8.9 min each on 16 vCPUs (AMD EPYC), summing to 80 min.", "Together these used 48 vCPU-hours."]}}